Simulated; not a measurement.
{"formula": "Ba2TmNbO6", "space_group": "Fm-3m", "property": "relaxed structure and formation energy", "method": {"name": "r²SCAN", "program": "our DFT code", "known_error": "On compounds of trivalent lanthanides with 4f in the core in our tests, it missed measured volumes by 1.5% and five formation enthalpies by 0.1 eV per atom on average. Its competing phases and elements may have used any of our builds. Put on one zero, their energies agreed within 0.13 meV per atom in nine of ten, but about one magnetic run in fifty ended in another state."}, "notes": ["The hull is built from a list of measured and predicted phases of these elements, in the same method. Most of those were relaxed by a learned potential and then loosely by DFT, which in a few left the potential's cell as it was.", "The formation energy is relative to bcc Ba, hcp Tm (taken without spin, though weak 5d moments would lower that metal by about 25 meV per atom in r²SCAN with 4f frozen), bcc Nb and O₂ molecules.", "Tm is calculated as trivalent, with its 4f electrons held in the core, so their moment and levels are left out. Its PAW file is pslibrary's, regenerated with an added f projector that was set by agreement with VASP.", "Holding 4f in the core leaves false steps in formation energy from one lanthanide to the next. In our tests against measurement, and relative to La₂O₃, the sesquioxides in plain r²SCAN are bound too weakly by 0.4 eV for each Pr, 0.25 for Nd and 0.1 for Sm, and too strongly by up to 0.1 for Tb to Er and 0.2 for Tm. Gd's and Lu's, with 4f in the valence, are 0.15 and 0.2 too weak on that scale. The steps are smaller in alloys. The energy above the hull mostly cancels these steps. A frozen 4f shell overstates the lanthanides' contraction. In our r²SCAN tests against measured cells, insulators' volumes were typically 2% too large with Pr or Nd and 1 to 2% too small with Dy to Tm, against 0.5% too large with Y, La or Lu. Tm's empty 4f level may really lie below the conduction band, and narrow the gap.", "The gap in r²SCAN is usually too narrow, unless a real 4f level lies inside it."], "caution": "Some of these results are doubtful; see the notes after them.", "structure": {"cell": {"a": 8.396}, "sites": [["Ba", "8c", 0.25, 0.25, 0.25], ["Tm", "4a", 0, 0, 0], ["Nb", "4b", 0.5, 0.5, 0.5], ["O", "24e", 0.2622, 0, 0]], "relaxed_in": "r²SCAN", "before_relaxation": {"source": "a calculated one from the Materials Project", "space_group": "Fm-3m", "cell": {"a": 8.498}, "sites": [["Ba", "8c", 0.25, 0.25, 0.25], ["Tm", "4a", 0, 0, 0], ["Nb", "4b", 0.5, 0.5, 0.5], ["O", "24e", 0.2613, 0, 0]]}}, "values": {"formation_energy_eV_per_atom": -3.444, "energy_above_hull_meV_per_atom": 0, "band_gap_eV": 3.53, "gap_is_direct": true, "least_direct_gap_eV": 3.53, "density_g_per_cm3": 7.1, "volume_Å3_per_atom": 14.8, "magnetic_order_without_4f_moments": "none", "dimensions_of_bonding": 3, "is_polar": false, "nearest_neighbours_Å": {"Nb–O": 2.0, "Tm–O": 2.2, "Ba–O": 2.97}, "neighbours": {"Ba": "12 O at 2.97 Å [BaO₁₂ cuboctahedron]", "Tm": "6 O at 2.20 Å [TmO₆ octahedron]", "Nb": "6 O at 2.00 Å [NbO₆ octahedron]", "O": "1 Nb at 2.00 Å, 1 Tm at 2.20 Å and 4 Ba at 2.97 Å"}, "shortest_distances_of_other_pairs_Å": {"Ba–Tm": 3.64, "Ba–Nb": 3.64}, "lowest_mixture_of_other_formulas": [{"formula": "Ba4Nb2O9", "space_group": "P6_3/m", "share_of_atoms": 0.75, "formation_energy_eV_per_atom": -3.145, "structure_is_from": "the Materials Project"}, {"formula": "Tm2O3", "space_group": "Ia-3", "share_of_atoms": 0.25, "formation_energy_eV_per_atom": -4.015, "structure_is_from": "the Materials Project"}], "energy_above_that_mixture_meV_per_atom": -82}, "repeats": [{"of": "relaxation and ground state", "report": ["VASP relaxed Ba₂TmNbO₆ again in r²SCAN, from our DFT code's structure but with its own starting spins, with VASP's own PAW files and energies of the elements. Our DFT code's values are in brackets.", "It has space group Fm-3m, with a = 8.400 Å (8.396 Å), and no atom shifted by more than 0.001 Å within the cell.", "Formation energy: −3.447 eV per atom (−3.444).", "Volume: 14.82 Å³ per atom (14.80).", "Gap: 3.51 eV (3.53).", "VASP holds the 4f electrons of Tm in the core too. The f projector that our DFT code uses there was set by agreement with VASP, so this repeat isn't wholly independent."], "run_times": {"this_calculation": ["The learned potential PET-OMat, finite-difference Hessian to precondition DFT's relaxation (10 atoms): 11 s on 4 vCPUs (AMD EPYC)."]}}], "notes_on_the_results": {"notes": ["A learned potential took the relaxation's first steps, and DFT finished it. Its relaxation looked for no distortion of lower symmetry, except any that an order of spins or orbitals brings. A separate calculation of its harmonic phonons, in the same method, gave an imaginary mode. That may mean that the crystal would distort at 0 K. These values are for the structure as given.", "Through its 12 O, Ba shares faces with 6 Ba, 4 Tm and 4 Nb, and corners with 12 Ba. Through its 6 O, Tm shares faces with 8 Ba, and corners with 6 Nb. Through its 6 O, Nb shares faces with 8 Ba, and corners with 6 Tm.", "Another structure of this formula, one built by analogy with a form of Ba₂NdNbO₆, in space group C2/m, lies 1 meV per atom below the crystal, which counts as a tie, and has nearly the same volume.", "The relaxed crystal is itself among the listed phases, one from the Materials Project, and the Materials Project or the COD lists a sample in its space group.", "No moments survive from a start with parallel spins.", "The band gap is direct, at Γ."]}, "run_times": {"relaxation_and_ground_state": ["The learned potential PET-OMat, first guess at the structure, which DFT may not use (10 atoms): 7 s on 4 vCPUs (AMD EPYC).", "Our DFT code, r²SCAN single point, 2 runs (10 atoms): 8 s (4×4×4 k-mesh, spin-polarised) and 8 s (7×7×7 k-mesh) on 4 vCPUs (AMD EPYC).", "Our DFT code, r²SCAN relaxation (10 atoms, 4×4×4 k-mesh, 5 steps): 10 s on 4 vCPUs (AMD EPYC).", "Our DFT code, r²SCAN single point with band energies, 2 runs (10 atoms, 4×4×4 k-mesh): 6 s (bands at 2 k-points) and 10 s (bands at 32 k-points) on 4 vCPUs (AMD EPYC).", "Together these used 3.3 vCPU-minutes."]}}